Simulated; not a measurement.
{"fragment": "CH3Br", "formula": "CH3Br", "face": "HfN(100)", "about": "Part of a network of reactions for the thermal atomic layer deposition of HfN on itself. The slab was cut from the crystal at rev-vdW-DF2's lattice (a = 4.529 Å), and is 6.9 Å thick, with its lowest 50% of atoms held and Hf and N outermost. In rev-vdW-DF2 it had the lowest surface energy of 6 endings with the film's own formula, of 6 low-index faces that aren't polar, each in its smallest cell. In rev-vdW-DF2's tests of this slab with Cl, CO and an adatom, a finer k-mesh than the energies' moved an energy of adsorption by up to 0.02 eV (1.1%), a wider cell (where the site was the same) by 0.01 eV (0.6%), and more held layers by 0.07 eV (3.0%), where the percentages are of those energies' mean size. Its low work function can bring the program's warning of density in the vacuum, but 7.5 Å more vacuum moved the energies of NH₃, NH₂ and Br by at most 0.001 eV (0.1% of their binding). Vibrations are taken on a rigid slab, so by the reduced mass the stretch of a bond to one of its N, other than H's, can be a quarter or more too low.", "method": "Plane-wave PAW DFT. rev-vdW-DF2 made the structures and vibrations, from starts that learned potentials proposed, and r²SCAN+rVV10, optB88-vdW and RPBE are single points on those structures. optB88-vdW is close kin to rev-vdW-DF2, so their agreement shows little, and RPBE has no dispersion, so it binds large fragments too weakly. A star marks what is adsorbed. Each fragment is alone in its cell on a clean face, where a film that grows is crowded and rough. Energies are electronic, with no zero-point energy unless they say so. The slab is Hf40N40, with its lowest 40 atoms held, in a cell of 1.03 nm² by 25 Å, with a dipole correction. Its k-mesh is 2×2 shifted for structures and 3×3 for energies, which are extrapolated from a Gaussian smearing of 0.2 eV. Each energy had a search for lower electronic states. rev-vdW-DF2's also tested for a magnet, and the other methods have spin only where it found one. Free molecules and solids were relaxed in rev-vdW-DF2 too, in cells and meshes of their own, and each method has one cutoff for them and the slab. Atoms count as bonded within 1.22 times the sum of their covalent radii plus 0.1 Å, and hollows of different stacking aren't told apart. Wavenumbers are with the slab held still, so by the reduced mass the stretch of a bond to one of its atoms is too low, by up to about half where that atom is much the lighter.", "search": "The learned potential PET-MAD relaxed 40 starts, which were made by docking it at random sites. It then tried 16 changes to the lowest. Another learned potential relaxed 96 more starts. DFT relaxed 5 of the proposed structures.", "known_errors": ["Against 9 binding energies of H, O and small molecules on Ru, Rh and Ir, derived from measurements, the mean absolute error was 0.33 eV (29% of the mean size) in rev-vdW-DF2, 0.49 (43%) in r²SCAN+rVV10, 0.33 (29%) in optB88-vdW and 0.29 (25%) in RPBE. In rev-vdW-DF2, all of them were too strong. RPBE's error is mostly that of NH₃ and two alkanes, which it binds too weakly or not at all. In rev-vdW-DF2, 7 differences between them of over 0.2 eV (0.61 on average) were 25% off, and 100% had the right sign. So rev-vdW-DF2 missed our pass mark (0.2 eV and 25%, with differences under 50% off and 85% right in sign). Trends between faces are barely tested. No measured case had a halogen, a precursor or a large ligand, or was on Mo or a compound.", "A random 75 early fragments were searched again, about three times as hard and from another seed. In rev-vdW-DF2 that found a state over 0.1 eV lower (3% of a mean formation energy) in 6 of them, by at most 0.8 eV. The larger ones among them had had about 50 to 65 starts on PET-MAD, where later ones have 112."], "outcome": "No minimum was found in which it stays whole. In rev-vdW-DF2 the lowest of its starts relaxed to CH3* + Br*.", "run_times": ["a search for a fragment's poses with the learned potential PET-MAD (85 atoms): 168 s on 16 vCPUs (Intel Xeon).", "relaxations with a learned potential, and not DFT (85 atoms): 16 s on one shared H100.", "rev-vdW-DF2 relaxation of a slab, 6 runs (80 to 85 atoms): 41 to 895 s each on 16 vCPUs (AMD EPYC, Intel Xeon).", "rev-vdW-DF2 single point on a slab, with a search for lower electronic states, 2 runs (80 atoms): 50 to 641 s each on 16 vCPUs (AMD EPYC, Intel Xeon).", "r²SCAN+rVV10 single point on a slab, with a search for lower electronic states (80 atoms): 185 s on 16 vCPUs (AMD EPYC).", "optB88-vdW single point on a slab, with a search for lower electronic states (80 atoms): 68 s on 16 vCPUs (AMD EPYC).", "RPBE single point on a slab, with a search for lower electronic states (80 atoms): 60 s on 16 vCPUs (AMD EPYC)."]}